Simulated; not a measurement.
{"formula": "IrP3O9", "space_group": "P-1", "property": "band gap", "method": {"name": "HSE06, without phonons or spin–orbit coupling, but for the values that name the coupling", "program": "dft", "known_error": "We have no test on such crystals, and in our tests on nine compounds of Pd, Pt or Ir without moments, none an oxide, fluoride or chloride, HSE06 missed the measured gap by 0.3 eV on average, either way."}, "notes": ["If this gap lies between the filled and the empty d levels of Ir, excitations within that shell can absorb light far below it.", "The change that spin–orbit coupling makes to the gap is from HSE06 made self-consistent with it.", "Coordinates of k are in the reciprocal axes of the conventional cell."], "structure": {"cell": {"a": 5.012, "b": 7.053, "c": 10.382, "alpha": 98.48, "beta": 92.13, "gamma": 92.15}, "sites": [["Ir", "1a", 0, 0, 0], ["Ir", "1g", 0, 0.5, 0.5], ["P", "2i", 0.2363, 0.3076, 0.2303], ["P", "2i", 0.4767, 0.0478, 0.8202], ["P", "2i", 0.4997, 0.3349, 0.6411], ["O", "2i", 0.0858, 0.2925, 0.3505], ["O", "2i", 0.0904, 0.2688, 0.1003], ["O", "2i", 0.1873, 0.0789, 0.8429], ["O", "2i", 0.2042, 0.3538, 0.6254], ["O", "2i", 0.3297, 0.8779, 0.0689], ["O", "2i", 0.3385, 0.6613, 0.4769], ["O", "2i", 0.3807, 0.5133, 0.2387], ["O", "2i", 0.452, 0.8608, 0.3062], ["O", "2i", 0.485, 0.1721, 0.2305]], "relaxed_in": "r²SCAN", "starting_structure": "a calculated one from the Materials Project"}, "values": {"band_gap_eV": 4.24, "gap_type": "indirect", "valence_top_at": "zone-boundary point k = (0.5, −0.5, 0.5)", "conduction_bottom_at": "zone-boundary point k = (0, 0.5, −0.5)", "least_direct_gap_eV": 4.27, "least_direct_gap_at": "zone-boundary point k = (0, 0.5, −0.5)", "band_gap_with_spin_orbit_eV": 4.1, "least_direct_gap_with_spin_orbit_eV": 4.16}, "ground_state": {"method": "r²SCAN", "program": "dft", "energy_above_hull_meV_per_atom": 0, "band_gap_eV": 2.77, "band_gap_with_spin_orbit_eV": 2.62, "magnetic_order": "none"}, "run_times": {"this_property": ["HSE06 single point with band energies, 2 runs (26 atoms): 19 s (12 k-points, bands at 1 k-point) and 38 s (30 k-points, bands at 6 k-points) on 16 vCPUs (AMD EPYC).", "HSE06+SOC single point with band energies (26 atoms, 12 k-points, bands at 1 k-point): 96 s on 32 vCPUs (AMD EPYC).", "Together these used 66 vCPU-minutes."]}}